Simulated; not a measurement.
{"formula": "Ca2YCu9", "space_group": "R-3m", "property": "orbital make-up of the electronic states", "method": {"name": "r²SCAN, with Löwdin's projections of the states", "program": "our DFT code", "known_error": "In our tests on 61 crystals, our DFT code and VASP agreed within 0.05 eV on a centre and 1 point on a share nine times in ten, but another choice of orbitals often changes a share by 10 to 60% of itself, and typically moves a centre by 0.1 eV, or by 0.3 for an early metal's d and 0.7 for a metal's p."}, "notes": ["Our DFT code projects the states on free atoms' orbitals, made orthogonal by Löwdin's method, and our own script averages over energy, so counts and shares are approximate.", "A shell's centre is the mean energy of the middle 80% of its filled states, over all its element's atoms, and its marks are the means around their 10% and 90% points. Its count includes its share of the bonds, so a formally empty shell has one too.", "Energies are from the Fermi level, and states are counted down to −12 eV, or −17 for Y 4d. A shell may have gaps between its marks, so its centre is a mean and needn't be a level. Weight in a distant band can pull a mark far out, and the centre too.", "Densities of states are of both spins, and are converged to about 5%, except beside narrow peaks and in dips. Those at the Fermi level are averaged over about 0.1 eV, so beside a steep edge they take in its tail.", "The empty d shell of Ca is projected on for the shares, and not for the counts.", "The d shells of Ca and Y are wide enough to take in part of the neighbours' states, so their weight in the filled states and at the Fermi level can be too high."], "caution": "Some of these results are doubtful; see the notes after them.", "values": {"filled_shells": {"Y 4d": {"electrons_per_atom": 2.2, "centre_eV": -2.72, "lower_mark_eV": -5.5, "upper_mark_eV": -0.3}, "Cu 3d": {"electrons_per_atom": 9.8, "centre_eV": -3.22, "lower_mark_eV": -4.3, "upper_mark_eV": -2.2}}, "states_at_the_fermi_level_per_eV_per_atom": 0.49, "mean_states_per_eV_per_atom_in_ranges_from_the_fermi_level": {"−1.5 to 0 eV": 0.38, "−0.3 to 0 eV": 0.34, "0 to 0.3 eV": 0.61, "0 to 1.5 eV": 0.52}, "shares_at_the_fermi_level_percent": {"Ca 3d": 20, "Y 4d": 20, "Cu 3d": 16, "the rest": 44}, "states_at_the_fermi_level_per_eV_per_atom_of_its_element": {"Ca 3d": 0.6, "Y 4d": 1.16, "Cu 3d": 0.1}}, "structure": {"cell": {"a": 5.093, "c": 25.12}, "sites": [["Ca", "6c", 0, 0, 0.1419], ["Y", "3a", 0, 0, 0], ["Cu", "3b", 0, 0, 0.5], ["Cu", "6c", 0, 0, 0.3317], ["Cu", "18h", 0.1647, 0.8353, 0.4136]], "relaxed_in": "r²SCAN", "starting_structure": "a calculated one from the Alexandria database"}, "ground_state": {"method": "r²SCAN", "program": "our DFT code", "energy_above_hull_meV_per_atom": 19, "magnetic_order": "none"}, "notes_on_the_results": {"notes": ["Within 1.5 eV of the Fermi level the density of states, per eV and atom and averaged over about 0.1 eV, is highest (0.63) at +0.10 eV. Within 1.5 eV of the Fermi level it is lowest (0.31) at −1.15 eV.", "The rest of the states lies in shells that aren't named, such as most elements' outer s, or in no orbital, as between the atoms. At the Fermi level it is so large that the named shells are a poor description. Most metals' empty p shells aren't projected on, so their neighbours' counts and shares take in part of that weight."]}, "run_times": {"this_property": ["Our DFT code, r²SCAN single point with density of states, 2 runs (12 atoms, 8×8×8 k-mesh, 15×15×15 k-mesh for the density of states): 73 to 77 s each on 16 vCPUs (Intel Xeon).", "Of these, the runs added for the analysis of the shells (methods run: r²SCAN) used 21 vCPU-minutes.", "Of these, the runs added for the analysis of the Fermi level (methods run: r²SCAN) used 19 vCPU-minutes.", "A calculation may also rest on runs that weren't added for it."]}}